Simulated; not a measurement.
{"formula": "AuZrF6", "space_group": "P-1", "property": "a calculation that gave no result", "of": {"calculation": "magnetocrystalline anisotropy", "settings": {"functional": "r2SCAN", "self-consistent": false}}, "method": {"name": "magnetocrystalline anisotropy, for the crystal as relaxed in r²SCAN+rVV10", "program": "dft"}, "notes": ["The remaining notes are on the crystal's structure and ground state.", "Without a U, the gap in r²SCAN+rVV10 of a compound with moments on an open d shell can be several times too narrow.", "With spin–orbit coupling a gap in r²SCAN+rVV10 is usually too narrow, so it needn't be nearer the real one than the gap without.", "r²SCAN+rVV10 can choose the wrong magnetic order, or give one to a crystal that really has none."], "caution": "The crystal's structure or ground state is in some doubt; see the notes after the results.", "structure": {"cell": {"a": 4.904, "b": 5.193, "c": 5.762, "alpha": 86.44, "beta": 69.09, "gamma": 60.68}, "sites": [["Au", "1a", 0, 0, 0], ["Zr", "1g", 0, 0.5, 0.5], ["F", "2i", 0.1185, 0.1524, 0.2634], ["F", "2i", 0.2139, 0.2046, 0.7209], ["F", "2i", 0.4286, 0.4757, 0.2849]], "relaxed_in": "r²SCAN+rVV10", "starting_structure": "a calculated one from the Alexandria database"}, "ground_state": {"method": "r²SCAN+rVV10", "program": "dft", "energy_above_hull_meV_per_atom": 143, "magnetic_order": "antiferromagnetic"}, "notes_on_the_results": {"notes": ["The anisotropy is not settled, since second variation couldn't be solved, and self-consistent runs alone aren't made for an order of so low a symmetry. The finest k-mesh has 48 points, with a smearing of 0.05 eV.", "The remaining notes are on the crystal's structure and ground state.", "Learned potentials relaxed some other structures of this formula and put them higher, and DFT didn't calculate them, so one may still be lower."]}, "run_times": {"this_calculation": ["r²SCAN single point with force-theorem magnetic anisotropy, stopped by an error (16 atoms, 48 k-points, spin-polarised): 28 s on 16 vCPUs (AMD EPYC).", "r²SCAN single point (16 atoms, 48 k-points, spin-polarised): 12 s on 16 vCPUs (AMD EPYC).", "pymatgen, Ewald sums of magnetic dipoles: 1 s on 4 vCPUs (AMD EPYC).", "Together these used 11 vCPU-minutes."]}}